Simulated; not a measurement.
{"formula": "Mg2CoBr6", "space_group": "P-31m", "property": "refractive index and optical absorption", "method": {"name": "r²SCAN+U+rVV10 by independent particles, moved to HSE06's gap, without excitons, local fields, phonons or spin–orbit coupling", "program": "dft", "known_error": "We have no test on magnets, and in our tests on 54 other crystals with direct gaps over 1.2 eV, it missed the refractive index measured below the gap by 3% on average."}, "notes": ["In a magnet one shift for all transitions is crude, and those within an ion's own shell, which colour many such crystals, are missing. Local fields would lower the index and the absorption most for light polarised perpendicular to its layers. In our tests on four layered semiconductors, that index less the one within the layers was 0.2 to 0.6 too high, so a large birefringence may be half the real one, and a small one many times too small or of the wrong sign.", "The onsets share the error of HSE06's gap. In our tests on 44 magnetic insulators of 3d metals, HSE06 missed the measured gap, mostly an edge of absorption, by 0.7 eV on average, and was usually too wide.", "The remaining notes are on the crystal's structure and ground state.", "In our tests on five chlorides and bromides, the gap in r²SCAN with a U was up to 1.5 eV too narrow.", "r²SCAN+U+rVV10 can choose the wrong magnetic order, or give one to a crystal that really has none."], "values": {"refractive_index_at_long_wavelengths": 1.88, "electronic_permittivity": 3.54, "refractive_index_at_589_nm": 1.92, "refractive_index_at_589_nm_by_polarisation": {"across c": 1.93, "along c": 1.9}, "birefringence_at_long_wavelengths": 0.034, "birefringence_at_589_nm": 0.037, "abbe_number": 32, "onset_of_direct_absorption_at_1_per_μm_eV": 3.95, "onset_above_band_gap_eV": 0.09, "onset_of_direct_absorption_at_10_per_μm_eV": 4.52, "direct_absorption_at_589_nm_per_μm": 0, "efficiency_of_an_ideal_solar_cell_0.5_μm_thick_by_direct_absorption_percent": 0.0}, "structure": {"cell": {"a": 6.58, "c": 6.22}, "sites": [["Mg", "2c", "1/3", "2/3", 0], ["Co", "1a", 0, 0, 0], ["Br", "6k", 0.3276, 0, 0.238]], "relaxed_in": "r²SCAN+U+rVV10 (U = 2.3 eV on Co)", "starting_structure": "a calculated one from the Alexandria database"}, "ground_state": {"method": "r²SCAN+U+rVV10", "program": "dft", "energy_above_hull_meV_per_atom": 3, "magnetic_order": "antiferromagnetic"}, "notes_on_the_results": {"notes": ["Every transition is moved up by 0.92 eV, which makes the least direct gap 3.89 eV, as in HSE06. The band gap in HSE06 is 3.86 eV, and without phonons nothing is absorbed between the two.", "The transition across r²SCAN+U+rVV10's least direct gap is forbidden or nearly so: its Kane energy 2|p|²/m is under 0.01 eV. The first transition at that point whose mean Kane energy is 1 eV or more lies 2.11 eV higher.", "Some polarisation reaches 1 per μm at 3.92 eV, and at 4.11 eV all of them do, a spread of 0.19 eV. By axis, it is first reached at 4.11 eV across c and 3.92 eV along c. In between, the strongest absorption falls back to 2.0 per μm, at 4.10 eV.", "Up to 11 eV, the mean ε₂, smoothed by 0.1 eV, has peaks of 0.88 at 5.1 eV and 7.0 at 8.9 eV."]}, "run_times": {"this_property": ["HSE06 single point with band energies (18 atoms, 32 k-points, bands at 2 k-points, spin-polarised): 90 s on 16 vCPUs (Intel Xeon).", "r²SCAN+U+rVV10 single point with independent-particle optics (18 atoms, 96 k-points, 174 bands, k·p interpolation between the k-points, spin-polarised): 1.7 min on 16 vCPUs (Intel Xeon).", "r²SCAN+U+rVV10 single point with independent-particle optics (18 atoms, 96 k-points, 1 k-point for the optics, 47 empty bands, spin-polarised): 27 s on 16 vCPUs (Intel Xeon).", "Together these used 59 vCPU-minutes."]}}